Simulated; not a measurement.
{"formula": "K2BiPuO6", "space_group": "Fm-3m", "property": "effective masses", "method": {"name": "r²SCAN without spin–orbit coupling or phonons, as the bare bands' conductivity masses, averaged over each edge's carriers at 300 K", "program": "The DFT code and BoltzTraP2 26.3.1", "known_error": "We have no test on magnets or on bands as narrow as its electrons', whose masses depend strongly on the functional, and whose real carriers often hop as small polarons."}, "notes": ["The distance to the next band is the least at one k-point, among the states within 0.1 eV of the edge.", "The masses are averaged over magnetic domains.", "The moments are held in their order, which a real crystal may have lost at 300 K. Another order, even of nearly the same energy, can halve or double a heavy mass.", "In reality an actinide's 5f bands are much changed by spin–orbit coupling and by correlation, which are left out, so the figures for any edge that is made of them are only a rough guide.", "The remaining notes are on the crystal's structure and ground state.", "A partly filled 5f shell has several states in r²SCAN, and a calculation can end in one that is up to 0.1 eV per atom above the lowest, with another gap and another ranking of the magnetic orders.", "r²SCAN puts the filled 5f levels of plutonium too high and the empty ones too low, so the real gap may be much wider than r²SCAN's, as it was by 1.5 to 2 eV in our tests of three dioxides.", "The ground state's two gaps alone don't show whether spin–orbit coupling has inverted the bands.", "With spin–orbit coupling a gap in r²SCAN is usually too narrow, unless the bands are inverted, so it needn't be nearer the real one than the gap without.", "r²SCAN can choose the wrong magnetic order, or give one to a crystal that really has none."], "caution": "The crystal's structure or ground state is in some doubt; see the notes after the results.", "values": {"electron_mass_mₑ": 8.7, "electron_density_of_states_mass_mₑ": 14, "effective_density_of_conduction_states_at_300_K_per_cm3": 1.3e+21, "distance_to_the_next_conduction_band_of_its_spin_eV": 0.0, "hole_mass_mₑ": 1.8, "hole_density_of_states_mass_mₑ": 1.9, "effective_density_of_valence_states_at_300_K_per_cm3": 6.7e+19, "distance_to_the_next_valence_band_of_its_spin_eV": 0.26}, "structure": {"cell": {"a": 8.607}, "sites": [["K", "8c", 0.25, 0.25, 0.25], ["Bi", "4a", 0, 0, 0], ["Pu", "4b", 0.5, 0.5, 0.5], ["O", "24e", 0.2665, 0, 0]], "relaxed_in": "r²SCAN", "starting_structure": "a calculated one from the Alexandria database"}, "ground_state": {"method": "r²SCAN", "program": "dft", "energy_above_hull_meV_per_atom": 2, "magnetic_order": "antiferromagnetic"}, "notes_on_the_results": {"notes": ["The magnetic cell is twice as large as the crystal's primitive cell. That folds the bands, so the next band can be the same one, brought from another wavevector.", "The remaining notes are on the crystal's structure and ground state.", "The ground state's moments on plutonium are the spins alone, without the orbital moments that spin–orbit coupling brings. The real moments on plutonium, and their order, may be quite different, or they may vanish."]}, "run_times": {"this_property": ["r²SCAN single point with band energies, 5 runs (20 atoms, 108 k-points, spin-polarised): from 25 s (bands at 28 k-points) to 85 s (bands at 320 k-points) on 16 vCPUs (AMD EPYC), summing to 4.4 min.", "BoltzTraP2, band interpolation and Boltzmann transport (20 atoms, 18 bands, 196 irreducible k-points): 7 s on 4 vCPUs (AMD EPYC).", "Together these used 71 vCPU-minutes."]}}